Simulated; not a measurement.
{"formula": "Ca5FeSi6O18", "space_group": "P-1", "property": "relaxed structure and formation energy", "method": {"name": "r²SCAN+U (U = 2.5 eV on Fe)", "program": "dft", "known_error": "On oxides and halides with a U in our tests, it missed measured formation enthalpies by 0.03 eV per atom and volumes by 1% on average. Its competing phases and elements may have used any of our builds. Put on one zero, their energies agreed within 0.13 meV per atom in nine of ten, but about one magnetic run in fifty ended in another state."}, "notes": ["A learned potential took the relaxation's first steps, and DFT finished it. No distortion of lower symmetry was looked for, except any that an order of spins or orbitals brings, so the crystal may be unstable against one.", "The hull is built from a list of measured and predicted phases of these elements, in the same method. Most of those were relaxed by a learned potential and then loosely by DFT, which in a few left the potential's cell as it was.", "The energies of the metals with a U, and of O₂, F₂ and Cl₂, each have a shift that is fitted to measured formation enthalpies.", "A label such as Ca1 counts that element's sites, in the structure's order.", "The formation energy is relative to fcc Ca, Fe's fitted energy, diamond Si and O₂'s fitted energy.", "Our list of phases has no other structure of this formula, so none was compared.", "In our tests on oxides, the gap in r²SCAN with a U missed measured ones by 0.5 eV on average, and was about as often too wide as too narrow.", "r²SCAN+U can choose the wrong magnetic order, or give one to a crystal that really has none."], "caution": "Some of these results are doubtful; see the notes after them.", "structure": {"cell": {"a": 7.253, "b": 7.854, "c": 7.865, "alpha": 88.86, "beta": 62.75, "gamma": 76.49}, "sites": [["Ca", "1a", 0, 0, 0], ["Ca", "2i", 0.2051, 0.7012, 0.2544], ["Ca", "2i", 0.3087, 0.3003, 0.7491], ["Fe", "1d", 0.5, 0, 0], ["Si", "2i", 0.0335, 0.3104, 0.2268], ["Si", "2i", 0.2494, 0.1026, 0.4546], ["Si", "2i", 0.4109, 0.6936, 0.7633], ["O", "2i", 0.0221, 0.5146, 0.2114], ["O", "2i", 0.0619, 0.2365, 0.4134], ["O", "2i", 0.1319, 0.0997, 0.6846], ["O", "2i", 0.1934, 0.7268, 0.7391], ["O", "2i", 0.2143, 0.1808, 0.0368], ["O", "2i", 0.3423, 0.8112, 0.9589], ["O", "2i", 0.3622, 0.9275, 0.307], ["O", "2i", 0.4245, 0.2207, 0.4201], ["O", "2i", 0.4938, 0.5126, 0.2473]], "relaxed_in": "r²SCAN+U (U = 2.5 eV on Fe)", "before_relaxation": {"source": "a calculated one from the Open Quantum Materials Database", "space_group": "P-1", "cell": {"a": 7.24, "b": 7.828, "c": 7.838, "alpha": 88.58, "beta": 62.67, "gamma": 76.41}, "sites": [["Ca", "1a", 0, 0, 0], ["Ca", "2i", 0.2049, 0.7024, 0.2547], ["Ca", "2i", 0.309, 0.3008, 0.7487], ["Fe", "1d", 0.5, 0, 0], ["Si", "2i", 0.034, 0.3124, 0.2262], ["Si", "2i", 0.2491, 0.1009, 0.456], ["Si", "2i", 0.4122, 0.6919, 0.7634], ["O", "2i", 0.0228, 0.5184, 0.2095], ["O", "2i", 0.0596, 0.2379, 0.4161], ["O", "2i", 0.1308, 0.0969, 0.6881], ["O", "2i", 0.1945, 0.7255, 0.7374], ["O", "2i", 0.2161, 0.1809, 0.0354], ["O", "2i", 0.3428, 0.8104, 0.9603], ["O", "2i", 0.3629, 0.9256, 0.3062], ["O", "2i", 0.4238, 0.2211, 0.4229], ["O", "2i", 0.4915, 0.516, 0.2477]]}}, "values": {"formation_energy_eV_per_atom": -3.219, "energy_above_hull_meV_per_atom": 1, "band_gap_eV": 3.5, "gap_is_direct": true, "least_direct_gap_eV": 3.5, "density_g_per_cm3": 3.07, "volume_Å3_per_atom": 12.84, "magnetic_order": "ferromagnetic", "kind_of_order_is_decided_in_this_method": false, "net_moment_μB_per_formula_unit": 4.0, "dimensions_of_bonding": 3, "is_polar": false, "nearest_neighbours_Å": {"Si–O": 1.59, "Fe–O": 2.12, "Ca–O": 2.24}, "neighbours": {"Ca1": "8 O at 2.40 to 2.63 Å", "Ca2 and Ca3": "6 O at 2.24 to 2.48 Å [more O from 3.27 Å]", "Fe": "6 O (2 at 2.12, 2 at 2.18 and 2 at 2.27 Å) [FeO₆ octahedron, angles 82 to 98°]", "Si1, Si2 and Si3": "4 O at 1.59 to 1.67 Å [SiO₄ tetrahedron, angles 103 to 123°]", "O1 and O9": "1 Si at 1.59 Å and 2 Ca at 2.24 to 2.38 Å", "O2, O4 and O8": "2 Si at 1.64 to 1.67 Å (136 to 155° apart) and 1 Ca at 2.37 to 2.63 Å", "O3": "1 Si at 1.61 Å and 3 Ca (1 at 2.40, 1 at 2.41 and 1 at 2.44 Å)", "O5, O6 and O7": "1 Si at 1.60 to 1.62 Å, 1 Fe at 2.12 to 2.27 Å and 2 Ca at 2.30 to 2.48 Å"}, "shortest_distances_of_other_pairs_Å": {"Ca–Si": 3.05, "Si–Si": 3.07, "Fe–Si": 3.2, "Ca–Fe": 3.49, "Ca–Ca": 3.51}, "lowest_mixture_of_other_formulas": [{"formula": "CaSiO3", "space_group": "P-1", "share_of_atoms": 0.667, "formation_energy_eV_per_atom": -3.365, "structure_is_from": "the Materials Project"}, {"formula": "CaFeSi2O6", "space_group": "C2/c", "share_of_atoms": 0.333, "formation_energy_eV_per_atom": -2.93, "structure_is_from": "the Materials Project"}], "energy_above_that_mixture_meV_per_atom": 1}, "notes_on_the_results": {"notes": ["Through its 8 O, Ca1 shares edges with 4 Ca, 2 Fe and 4 Si, and corners with 2 Si. Through their 6 O, Ca2 and Ca3 each share edges with 3 Ca, 1 Fe and 1 Si, and corners with 5 Si. Through its 6 O, Fe shares edges with 6 Ca, and corners with 6 Si. Through their 4 O, Si1 and Si3 each share an edge with 1 Ca, and corners with 4 Ca, 1 Fe and 2 Si (Si–O–Si 136 to 155°). Through its 4 O, Si2 shares edges with 2 Ca, and corners with 3 Ca, 1 Fe and 2 Si (Si–O–Si 136 to 138°).", "The magnetic order is undecided, since the lowest states are too close to rank with confidence. The spins lie 7.3 Å or more apart and hardly couple, so they would be paramagnetic at all but the lowest temperatures.", "Occupations of the d shells' natural orbitals, out of 1 for each spin, with U = 2.5 eV on Fe: Fe, majority 1.00 × 4, 0.99 and minority 0.98, 0.10, 0.08, 0.03, 0.02.", "The electrons with a U may settle in several states, and this is the lowest that a search found in this cell.", "The band gap is direct, at Γ. Both edges of the gap belong to the minority spin. The valence bands are as high at the zone-boundary point k = (0.5, 0.5, 0), to within 0.01 eV. Here k is in the reciprocal axes of the conventional cell."]}, "run_times": {"relaxation_and_ground_state": ["The learned potential PET-OMat, first guess at the structure, which DFT may not use (30 atoms): 14 s on 4 vCPUs (AMD EPYC).", "r²SCAN+U single point, 22 runs: from 5 s (30 atoms, 18 k-points, spin-polarised, light settings) to 89 s (60 atoms, 60 k-points, spin-polarised) on 16 vCPUs (AMD EPYC), summing to 7.2 min.", "r²SCAN+U search for the lowest filling of the orbitals, 2 runs (30 atoms, 8 k-points, spin-polarised, light settings): 39 to 40 s each on 4 vCPUs.", "r²SCAN+U relaxation (30 atoms, 36 k-points, spin-polarised, 5 steps): 30 s on 16 vCPUs (AMD EPYC).", "r²SCAN+U single point with band energies, 2 runs (30 atoms, 120 k-points, spin-polarised): 32 s (bands at 29 k-points) and 83 s (bands at 132 k-points) on 16 vCPUs (AMD EPYC).", "Together these used 2.7 vCPU-hours."]}}